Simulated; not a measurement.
{"formula": "RbDyS2", "space_group": "R-3m", "property": "point defect", "of": {"defect": "interstitial H"}, "method": {"name": "HSE06 supercell at one k-point, with the atoms held where r²SCAN+rVV10 left them after a search in PBEsol, and corrected for its size", "program": "VASP 6.6.1, with our DFT code for the band gap and the permittivities, and pydefect 0.10.1 for the correction", "known_error": "Hydrogen's levels were 0.09 eV from measured ones on average in eight semiconductors, though in wide gaps it came out deep where a shallow state is also seen."}, "notes": ["Charges from +1 to −1 were calculated, in a supercell of 48 atoms whose images lie 11.3 Å apart. There, at one mean-value k-point, away from Γ, VASP relaxed ten defect structures with PBEsol, and then, with r²SCAN+rVV10, the best at each charge that the defect held. A relaxation stops, often at its first step in the second functional, once it is predicted to gain under 4 meV more in the first or 8 meV in the second, and that gain is counted. One that runs out of steps may have up to 50 meV left. The size correction (after Kumagai and Oba) uses a static permittivity of 7.3 to 13.0 by axis.", "Only its likeliest places were calculated, so a lower one may have been missed. Only the nearest neighbours are listed, so longer bonds may be left out.", "The remaining notes are on the crystal's structure and ground state.", "Dy is calculated as trivalent, with its 4f electrons held in the core, so their moment and levels are left out. Its PAW file is pslibrary's, regenerated with an added f projector that was set by agreement with VASP.", "The gap in r²SCAN+rVV10 is usually too narrow, but the 4f levels that are left out, above all Pr's and Tb's, can really lie inside a wide gap, and make the real one narrower still."], "caution": "Some of these results are doubtful; see the notes after them.", "values": {"host_band_gap_eV": 3.19, "stable_charges": [1, -1], "transition_levels": [{"charges": "+1/-1", "above_valence_band_eV": 2.13, "below_conduction_band_eV": 1.06}]}, "structure": {"cell": {"a": 4.036, "c": 22.828}, "sites": [["Rb", "3a", 0, 0, 0], ["Dy", "3b", 0, 0, 0.5], ["S", "6c", 0, 0, 0.2312]], "relaxed_in": "r²SCAN+rVV10", "starting_structure": "a measured one from the Crystallography Open Database"}, "ground_state": {"method": "r²SCAN+rVV10", "program": "our DFT code", "energy_above_hull_meV_per_atom": 0, "magnetic_order_without_4f_moments": "none"}, "notes_on_the_results": {"notes": ["VASP then ran HSE06 on four of the defect's structures and on the perfect cell, with the atoms held. Those are the states that were stable in r²SCAN or might become so, and the hybrid hasn't tested any other charge. The valence-band top is the perfect cell's highest level, moved by r²SCAN's step from its k-point to the true top, and the gap of 3.2 eV is HSE06's by our DFT code. The 4f electrons of Dy are held in the core, so any band edge, level or trapping that they would bring is left out.", "As the Fermi level rises through the gap, the defect's charge goes from +1 to −1. (+1/−1) lies 2.13 eV above the valence-band top and 1.06 eV below the conduction-band bottom. It takes more than one electron at once (negative U), and there the charge 0 lies 0.59 eV higher.", "Counting from the valence-band top, the study from r²SCAN+rVV10's energies, in the same gap, has (+1/−1) at 2.05 eV.", "At a charge of +1, it has 1 S at 1.33 Å. At a charge of −1, it has 1 Dy at 2.08 Å and 3 Rb at 2.62 Å.", "HSE06 often makes so wide a gap too narrow, by a few tenths of an eV or, in the widest, by over 2 eV, so levels may lie further from one edge or both than is given, and one just inside the true gap may be missed."]}, "run_times": {"this_property": ["Our DFT code, r²SCAN single point, 2 runs (4 atoms): 5 s (100 k-points) and 6 s (432 k-points) on 4 vCPUs (AMD EPYC).", "Our DFT code, r²SCAN single point with band energies, 3 runs (4 atoms): from 5 s (100 k-points, bands at 8 k-points) to 6 s (196 k-points, bands at 4 k-points) on 4 vCPUs (AMD EPYC), summing to 17 s.", "Our DFT code, HSE06 single point (4 atoms, 100 k-points): 11 s on 16 vCPUs (AMD EPYC).", "Our DFT code, r²SCAN DFPT Γ-point phonons, permittivity and Born charges with their ground state (4 atoms, 100 k-points, 240-point k-mesh for the field's response in a reduced basis, 1,400-point k-mesh for the sum of the electric susceptibility): 2.7 min on 4 vCPUs (AMD EPYC).", "pydefect, finite-size charge corrections, 17 runs: 2 to 3 s each on 4 vCPUs (AMD EPYC), summing to 37 s.", "Its runs, timed or not, include those on the perfect crystal, and the semilocal search for the defect's structures."]}}